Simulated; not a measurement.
{"formula": "Li2SrNb2O7", "space_group": "Cmcm", "property": "elastic stiffness", "method": {"name": "r²SCAN, from the stresses under strains of about 1% with the atoms relaxed, at 0 K", "program": "dft", "known_error": "In our tests of r²SCAN on semiconductors and insulators without moments, the bulk modulus was typically 6% from the measured one (167 crystals), and the shear modulus 4%, mostly too high (57)."}, "notes": ["The constants are the independent ones, in Voigt's notation, with x along a and y in the plane of a and b.", "The first three moduli are a polycrystal's, as Hill's means of Reuss's and Voigt's bounds, and they give the sound speeds and the Debye temperature. The hydrostatic bulk modulus is a single crystal's, in the limit of zero pressure. The minimum conductivity is Cahill's estimate of what vibrations alone would carry in the same solid fully disordered, at high temperature, and isn't the crystal's.", "An elastically stable crystal can still have unstable vibrations.", "The remaining notes are on the crystal's structure and ground state.", "The gap in r²SCAN is typically 20 to 30% too narrow, by our tests."], "values": {"bulk_modulus_GPa": 120, "shear_modulus_GPa": 77.3, "young_modulus_GPa": 191, "poisson_ratio": 0.24, "elastically_stable": true, "elastic_constants_GPa": {"C11": 131, "C12": 70.4, "C13": 67.3, "C22": 281, "C23": 106, "C33": 277, "C44": 123, "C55": 65.4, "C66": 70.4}, "density_g_per_cm3": 4.71, "hydrostatic_bulk_modulus_GPa": 110, "bulk_modulus_bounds_GPa": [110, 131], "shear_modulus_bounds_GPa": [73.2, 81.5], "universal_anisotropy_index": 0.75, "bulk_over_shear_modulus": 1.56, "young_moduli_along_x_y_z_GPa": [106, 223, 223], "linear_compressibilities_along_x_y_z_per_TPa": [6.04, 1.45, 1.58], "longitudinal_sound_speed_km_per_s": 6.89, "transverse_sound_speed_km_per_s": 4.05, "mean_sound_speed_km_per_s": 4.49, "debye_temperature_K": 588, "minimum_lattice_thermal_conductivity_W_per_m_K": 1.6}, "structure": {"cell": {"a": 17.985, "b": 5.601, "c": 5.588}, "sites": [["Li", "8e", 0.2383, 0, 0], ["Sr", "4c", 0, 0.2445, 0.25], ["Nb", "8g", 0.1161, 0.7457, 0.25], ["O", "4c", 0, 0.7951, 0.25], ["O", "8e", 0.1168, 0, 0], ["O", "8e", 0.4046, 0, 0], ["O", "8g", 0.219, 0.7184, 0.25]], "relaxed_in": "r²SCAN", "starting_structure": "a measured one from the Crystallography Open Database"}, "ground_state": {"method": "r²SCAN", "program": "dft", "energy_above_hull_meV_per_atom": 6, "magnetic_order": "none"}, "run_times": {"this_property": ["r²SCAN relaxation in a fixed cell for the elastic constants, 5 runs (24 atoms, 64 k-points): from 34 s (4 steps) to 84 s (5 steps) on 4 vCPUs, summing to 4.9 min.", "r²SCAN relaxation in a fixed cell for the elastic constants, 2 runs (24 atoms, 64 k-points): 48 s (9 steps) and 52 s (8 steps) on 16 vCPUs (AMD EPYC).", "Together these used 46 vCPU-minutes."]}}